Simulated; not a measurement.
{"formula": "Bi2O2Se", "space_group": "I4/mmm", "property": "Raman spectrum", "method": {"name": "harmonic modes at Γ, from force constants, Born charges and Raman tensors by perturbation theory in r²SCAN, with Placzek's formula for a powder's areas at 532 nm and 300 K, off resonance", "program": "The DFT code, with our own scripts for the modes, their symmetries and their areas", "known_error": "In our tests on 40 insulators, half of 110 measured Raman lines were met within 1.4%, and nine in ten within 7%; the line of largest area was the one that is measured strongest in 8 of 10 crystals (whose spectra we took from memory), and no efficiency was set against a measured one."}, "notes": ["Strongest means of largest area. Widths aren't calculated, and a narrow line may stand taller.", "The vibrations are calculated without spin–orbit coupling, which can shift them with such heavy atoms.", "The remaining notes are on the crystal's structure and ground state.", "Without spin–orbit coupling, the gap in r²SCAN of a compound of Pb, Bi or Po can be far wider than the real one, as it is in PbTe and Bi₂Te₃.", "With spin–orbit coupling a gap in r²SCAN is usually too narrow, so it needn't be nearer the real one than the gap without."], "caution": "Some of these results are doubtful; see the notes after them.", "values": {"lines_allowed_by_symmetry": 4, "strongest_line_cm-1": 64, "strongest_line_percent_of_area": 73, "strongest_line_efficiency_1e-9_per_cm_per_sr": 7300, "total_efficiency_1e-9_per_cm_per_sr": 10000, "lines": [{"frequency_cm-1": 64, "symmetry": "Eg", "area_percent_of_strongest": 100, "kinetic_energy_and_motion": "Bi 100%"}, {"frequency_cm-1": 165, "symmetry": "A1g", "area_percent_of_strongest": 10, "kinetic_energy_and_motion": "Bi 100%"}, {"frequency_cm-1": 364, "symmetry": "B1g", "area_percent_of_strongest": 21, "kinetic_energy_and_motion": "O 100%; stretches Bi–O"}, {"frequency_cm-1": 433, "symmetry": "Eg", "area_percent_of_strongest": 7, "kinetic_energy_and_motion": "O 100%; stretches Bi–O"}], "optical_modes_by_where_symmetry_allows_them": {"Raman": "A1g + B1g + 2Eg", "infrared": "2A2u + 2Eu"}, "mean_electronic_permittivity": 10.96}, "measured": ["Measured: electronic permittivity 13.3 (single crystal, in the basal plane, infrared reflectivity fit)."], "structure": {"cell": {"a": 3.893, "c": 12.287}, "sites": [["Bi", "4e", 0, 0, 0.3524], ["O", "4d", 0, 0.5, 0.25], ["Se", "2a", 0, 0, 0]], "relaxed_in": "r²SCAN", "starting_structure": "a calculated one from the Materials Project"}, "ground_state": {"method": "r²SCAN", "program": "dft", "energy_above_hull_meV_per_atom": 0, "magnetic_order": "none"}, "notes_on_the_results": {"notes": ["With a least direct gap of only 1.79 eV in r²SCAN, the Raman strengths are rough, and in our test a gap of 1.2 eV gave ZnO the wrong strongest line. They grow fast as a gap narrows, so any error in the gap shows in them, and a laser of 2.33 eV that is near the real gap, or above it, gives other strengths, by resonance.", "The lowest frequency is too near zero to tell whether the crystal would distort, since for such a vibration a real one under 20 cm⁻¹ can't be told from an imaginary one.", "The polar mode at 17 cm⁻¹ is so soft that a small error in the forces would move it far.", "A separate calculation of its harmonic spectrum, by frozen waves, found no imaginary mode at its own wavevectors."]}, "run_times": {"this_property": ["r²SCAN DFPT Γ-point phonons, permittivity and Born charges with their ground state (5 atoms, 147 k-points, 384-point k-mesh for the field's response in a reduced basis): 3.2 min on 4 vCPUs (AMD EPYC).", "r²SCAN DFPT Γ-point phonons, permittivity and Born charges with their ground state (5 atoms, 800 k-points, 1,600-point k-mesh for the field's response in a reduced basis): 2.8 min on 16 vCPUs (AMD EPYC).", "r²SCAN DFPT Raman tensors and χ⁽²⁾ with their ground state (5 atoms, 6×6×6 k-mesh, 5,632-point k-mesh for the field's response in a reduced basis): 46 min on 32 vCPUs (Intel Xeon).", "Together these used 26 vCPU-hours."]}}